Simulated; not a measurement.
{"formula": "Rb2PbMgF6", "space_group": "Fm-3m", "property": "effective masses", "method": {"name": "r²SCAN without spin–orbit coupling or phonons, as the bare bands' conductivity masses, averaged over each edge's carriers at 300 K", "program": "Our DFT code and BoltzTraP2 26.3.1"}, "notes": ["The distance to the next band is the least at one k-point, among the states within 0.1 eV of the edge.", "Spin–orbit coupling on its heavy atoms can change the masses markedly.", "The remaining notes are on the crystal's structure and ground state.", "Without spin–orbit coupling, the gap in r²SCAN of a halide of Tl or Pb is typically about 10% too narrow.", "With spin–orbit coupling a gap in r²SCAN is usually too narrow, so it needn't be nearer the real one than the gap without."], "caution": "Some of these results are doubtful; see the notes after them.", "values": {"electron_mass_mₑ": 1.5, "electron_density_of_states_mass_mₑ": 6.1, "effective_density_of_conduction_states_at_300_K_per_cm3": 3.8e+20, "conduction_bottom_at": "L", "distance_to_the_next_conduction_band_eV": 0.39, "hole_mass_mₑ": 4.3, "hole_density_of_states_mass_mₑ": 14, "effective_density_of_valence_states_at_300_K_per_cm3": 1.3e+21, "valence_top_at": "W", "distance_to_the_next_valence_band_eV": 1.58}, "structure": {"cell": {"a": 8.801}, "sites": [["Rb", "8c", 0.25, 0.25, 0.25], ["Pb", "4a", 0, 0, 0], ["Mg", "4b", 0.5, 0.5, 0.5], ["F", "24e", 0.2739, 0, 0]], "relaxed_in": "r²SCAN", "starting_structure": "a calculated one from the Alexandria database"}, "ground_state": {"method": "r²SCAN", "program": "our DFT code", "energy_above_hull_meV_per_atom": 19, "magnetic_order": "none"}, "repeats": [{"of": "a calculation of effective masses", "report": ["Carrier masses, on the structure that our DFT code relaxed, by BoltzTraP2 on VASP's bands in r²SCAN without spin–orbit coupling, whose gap is 5.75 eV. They are averaged over the carriers in all of a band edge's valleys at 300 K, with one relaxation time.", "Electrons, whose edge lies at L: 1.52 mₑ in all directions. Their density-of-states mass, with all bands and valleys, is 6.05 mₑ. At the edge's own wavevector, the next band lies 0.85 eV higher. Among the states within 0.1 eV of the edge, that vertical distance falls to about 0.39 eV.", "Holes, whose edge lies at W: 4.25 mₑ in all directions. Their density-of-states mass, with all bands and valleys, is 13.8 mₑ. At the edge's own wavevector, the next band lies 1.80 eV lower. Among the states within 0.1 eV of the edge, that vertical distance falls to about 1.56 eV.", "Each run chooses its own uniform k-mesh, which here has 343 points, so part of any difference from another run may be the mesh's."], "run_times": {"this_calculation": ["BoltzTraP2, band interpolation and Boltzmann transport (10 atoms, 4 bands, 325 irreducible k-points): 5 s on 4 vCPUs (Intel Xeon)."]}}], "notes_on_the_results": {"notes": ["With spin–orbit coupling the conduction bottom is at Γ, so the electrons' masses may differ from these."], "on_the_method": {"known_error": "We have no test on bands as narrow as its holes', whose masses depend strongly on the functional, and whose real carriers often hop as small polarons."}}, "run_times": {"this_property": ["Our DFT code, r²SCAN single point with band energies, 3 runs (10 atoms, 4×4×4 k-mesh): from 8 s (bands at 1 k-point) to 14 s (bands at 123 k-points) on 4 vCPUs (Intel Xeon), summing to 31 s.", "Our DFT code, r²SCAN single point with band energies, 3 runs (10 atoms, 4×4×4 k-mesh): from 4 s (bands at 233 k-points) to 9 s (bands at 320 k-points) on 16 vCPUs, summing to 21 s.", "BoltzTraP2, band interpolation and Boltzmann transport (10 atoms, 4 bands, 336 irreducible k-points): 6 s on 4 vCPUs (AMD EPYC).", "Together these used 8.1 vCPU-minutes."]}}